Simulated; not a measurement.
{"formula": "ZnAlB", "space_group": "P-3m1", "property": "plasma frequency and Fermi velocity", "method": {"name": "r²SCAN", "program": "The DFT code and BoltzTraP2 26.3.1", "known_error": "In our tests on 28 metals, its plasma frequencies missed the measured ones by 13% in the median and were mostly too high, most of all in the magnets Fe and FeSn, at 1.7 and 2.6 times the measured."}, "notes": ["BoltzTraP2 interpolated the bands from 843 irreducible k-points. The sums over the Fermi surface are at 300 K, without spin–orbit coupling. The plasma frequency is Drude's, unscreened. All electrons are taken to have one mean free path λ, which isn't calculated. Correlations that make electrons heavier are left out."], "values": {"plasma_frequency_eV": 7.45, "rms_fermi_velocity_1e5_m_per_s": 11.5, "resistivity_times_mean_free_path_1e-16_ohm_m2": 11.0, "lowest_plasma_frequency_eV": 5.02, "highest_plasma_frequency_eV": 8.41, "resistivity_times_mean_free_path_along_best_axis_1e-16_ohm_m2": 9.19, "resistivity_times_mean_free_path_along_worst_axis_1e-16_ohm_m2": 18.1}, "structure": {"cell": {"a": 2.97, "c": 9.443}, "sites": [["Zn", "2d", "1/3", "2/3", 0.1052], ["Al", "2c", 0, 0, 0.3249], ["B", "2d", "1/3", "2/3", 0.5068]], "relaxed_in": "r²SCAN", "starting_structure": "a calculated one from the Alexandria database"}, "ground_state": {"method": "r²SCAN", "program": "dft", "energy_above_hull_meV_per_atom": 50, "magnetic_order": "none"}, "notes_on_the_results": {"notes": ["The plasma frequency is 8.41 eV in the ab plane and 5.02 along c, with a root mean square of 7.45. On their own k-mesh, these sums have 0.19 states per eV and atom at the Fermi level.", "The resistivity times λ is 9.19 × 10⁻¹⁶ Ω m² in the ab plane and 18.1 along c, with a harmonic mean of 11.0."]}, "run_times": {"this_property": ["r²SCAN single point with band energies, 4 runs (6 atoms, 845 k-points): from 8 s (bands at 122 k-points) to 12 s (bands at 320 k-points) on 4 vCPUs (AMD EPYC), summing to 42 s.", "r²SCAN single point with band energies (6 atoms, 845 k-points, bands at 843 k-points): 8 s on 16 vCPUs (AMD EPYC).", "BoltzTraP2, band interpolation and Boltzmann transport, 3 runs (6 atoms): from 9 s (4 bands, 122 irreducible k-points) to 12 s (5 bands, 843 irreducible k-points) on 4 vCPUs (AMD EPYC), summing to 33 s.", "Together these used 7.1 vCPU-minutes."]}}